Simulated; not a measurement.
{"material": "La(111) on YF₃(010) (β-YF₃ structure)", "family": "metal films on oxides and halides", "design": {"metal": "La(111)", "substrate": "YF3(010)"}, "interface": "La(111) on YF₃(010) (β-YF₃ structure)", "metal_structure": "fcc", "model": "A clean film on a clean face, at 0 K. It is strained to a common cell with at least six of its atoms to a layer, and never to a smaller one or a multiple of that, even where the two lattices match, so it usually meets the face at many different sites. The work of adhesion is the work to part them, or twice the metal's surface energy if that is less. The contact angle follows from it by the Young–Dupré equation.", "method": "r²SCAN+rVV10 with PAW at 450 eV, in the DFT code. The learned potential PET-MAD searched for the face's reconstruction and the film's placing, and DFT relaxed the lowest that it found, with the ceramic's lower half held and the film's outer layers rigid. There is no dipole correction. Each material's crystal and surface energy, and an insulator's band edges, were calculated once beforehand, and aren't among this design's timed runs.", "check_against_measurements": {"summary": "The work of adhesion was compared with published wetting, mostly read at second hand (Harding 1970, Ogino 1973, Li 1992, Gladkikh 2015, and others). Nearly all is of liquid drops, whose works were divided by 0.78, the median ratio of the liquids' measured tensions to the calculated surface energies. On 46 pairs, changes were 0.73 J/m² off, against 0.84 for predicting none, but changes of substrate alone were no better than predicting none, and Fe, Co and Ni on silica came out about 1 J/m² too low. So the least change is supported only for a change of metal. A single contact angle, fitted to all pairs, does better, at 0.60. Pairs that reacted in the laboratory were left out, though some are allowed here, such as Ti on MgO. The angle was not scored, and the height and the barrier are unchecked. Three pairs that were found later, on Y₂O₃ and BaTiO₃, were missed by 0.4 to 0.6 J/m², and leave those figures nearly as they are. Only 16 of the listed crystals were compared, so the rest are unchecked, as are films of Sb, Bi and compounds.", "properties": {"work of adhesion": {"bar": "missed, with an error in a change of 0.73 J/m² where at most 0.45 was allowed, and 73% of signs right where 80% were needed", "least_change_taken_as_resolved": "0.8 J/m²"}}, "failed": {"a work of adhesion's change between two substrates": "an error in a change of 0.68 J/m², against a bar of 0.45 and 0.60 for predicting no change"}}, "known_limit": "The work to part is the strained film's, while the metal's surface energy is the unstrained one. The contact angle, the cap on the work of adhesion and any interface energy therefore mix the two, and may be biased where the strain changes the film's area by over 5%, as it does in this cell. The size of that bias wasn't calculated.", "work_of_adhesion_J_per_m2": 0.71, "work_to_part_J_per_m2": 0.71, "work_to_part_before_sides_relax_J_per_m2": 0.9, "work_to_part_by_PET_MAD_J_per_m2": 0.72, "given_back_as_sides_relax_J_per_m2": {"film": 0.06, "ceramic": 0.12}, "contact_angle_degrees": 99, "metal_surface_energy_J_per_m2": 0.85, "ceramic_surface_energy_mean_of_both_faces_J_per_m2": 0.81, "first_layer_above_highest_ceramic_atom_angstrom": 2.18, "first_layer_to_nearest_ceramic_atom": {"La–F": {"least_angstrom": 2.5, "mean_angstrom": 2.65, "film_atoms": 10, "film_atoms_near_the_least": 8, "near_means_within_angstrom": 0.35}, "La–Y": {"least_angstrom": 3.81, "mean_angstrom": 3.98, "film_atoms": 10, "film_atoms_near_the_least": 9, "near_means_within_angstrom": 0.35}}, "in_the_top_angstrom_of_a_cell_of_the_bare_face": "2 F", "area_angstrom2": 110.7, "film_principal_strains": [-0.0065, -0.0598], "angle_as_laid_between_film_shortest_in_plane_bond_and_face_shortest_repeat_degrees": 0.0, "k_mesh": [4, 2, 1], "electron_barrier_with_HSE06_edges_eV": 2.5, "ceramic_HSE06_gap_on_its_mesh_eV": 10.32, "barrier_range_over_the_middle_atoms_eV": 0.18, "barrier_definition": "The bulk's HSE06 conduction edge, lined up on the electrostatic potential at the slab's middle atoms, less the slab's r²SCAN+rVV10 Fermi level. The range is the span of those atoms' line-ups. That span is between single sites of a thin, relaxed slab, and isn't the mean's error. In 173 test designs the innermost atoms alone moved the mean by at most about 0.25 eV.", "bulk_HSE06_and_r2SCAN_edges_seconds_on_16_CPUs": 31, "crystals": ["YF₃ is indexed in Pnma, with a = 6.364 Å, b = 6.838 Å, c = 4.347 Å, as DFT relaxed it. It started from the Crystallography Open Database's entry 4124705, which PET-MAD relaxed first."], "structure_relaxed_by_PET_MAD": {"cell_angstrom": [[0.0, 6.364, 0.0], [-17.387, 0.0, 0.0], [0.0, 0.0, 35.257]], "elements": ["F", "F", "F", "F", "F", "F", "F", "F", "Y", "Y", "Y", "Y", "Y", "Y", "Y", "Y", "F", "F", "F", "F", "F", "F", "F", "F", "F", "F", "F", "F", "F", "F", "F", "F", "F", "F", "F", "F", "F", "F", "F", "F", "Y", "Y", "Y", "Y", "Y", "Y", "Y", "Y", "F", "F", "F", "F", "F", "F", "F", "F", "F", "F", "F", "F", "F", "F", "F", "F", "F", "F", "F", "F", "F", "F", "F", "F", "Y", "Y", "Y", "Y", "Y", "Y", "Y", "Y", "F", "F", "F", "F", "F", "F", "F", "F", "F", "F", "F", "F", "F", "F", "F", "F", "F", "F", "F", "F", "F", "F", "F", "F", "Y", "Y", "Y", "Y", "Y", "Y", "Y", "Y", "F", "F", "F", "F", "F", "F", "F", "F", "F", "F", "F", "F", "F", "F", "F", "F", "La", "La", "La", "La", "La", "La", "La", "La", "La", "La", "La", "La", "La", "La", "La", "La", "La", "La", "La", "La", "La", "La", "La", "La", "La", "La", "La", "La", "La", "La", "La", "La", "La", "La", "La", "La", "La", "La", "La", "La"], "positions_angstrom": [[-9.301, 1.011, 5.5], [-4.954, 1.011, 5.5], [-0.607, 1.011, 5.5], [-13.648, 1.011, 5.5], [-10.264, 4.194, 5.5], [-5.917, 4.194, 5.5], [-1.57, 4.194, 5.5], [-14.611, 4.194, 5.5], [-9.044, 5.563, 6.757], [-4.697, 5.563, 6.757], [-0.35, 5.563, 6.757], [-13.39, 5.563, 6.757], [-10.521, 2.38, 6.757], [-6.174, 2.38, 6.757], [-1.827, 2.38, 6.757], [-14.868, 2.38, 6.757], [-12.589, 3.318, 6.714], [-8.242, 3.318, 6.714], [-3.895, 3.318, 6.714], [-16.935, 3.318, 6.714], [-11.323, 0.136, 6.714], [-6.976, 0.136, 6.714], [-2.629, 0.136, 6.714], [-15.67, 0.136, 6.714], [-10.311, 4.236, 8.074], [-5.964, 4.236, 8.074], [-1.617, 4.236, 8.074], [-14.658, 4.236, 8.074], [-9.253, 1.054, 8.074], [-4.906, 1.054, 8.074], [-0.559, 1.054, 8.074], [-13.6, 1.054, 8.074], [-11.397, 2.139, 8.891], [-7.05, 2.139, 8.891], [-2.703, 2.139, 8.891], [-15.744, 2.139, 8.891], [-12.514, 5.321, 8.892], [-8.167, 5.321, 8.892], [-3.82, 5.321, 8.892], [-16.86, 5.321, 8.892], [-12.759, 0.831, 10.19], [-8.412, 0.831, 10.19], [-4.065, 0.831, 10.19], [-17.106, 0.831, 10.19], [-11.15, 4.013, 10.19], [-6.803, 4.013, 10.19], [-2.457, 4.013, 10.19], [-15.497, 4.013, 10.19], [-9.072, 3.042, 10.198], [-4.725, 3.042, 10.198], [-0.378, 3.042, 10.198], [-13.418, 3.042, 10.198], [-10.491, 6.225, 10.198], [-6.144, 6.225, 10.198], [-1.797, 6.225, 10.198], [-14.838, 6.225, 10.198], [-12.527, 5.308, 11.468], [-8.18, 5.308, 11.468], [-3.833, 5.308, 11.468], [-16.874, 5.308, 11.468], [-11.381, 2.126, 11.468], [-7.034, 2.126, 11.468], [-2.687, 2.126, 11.468], [-15.728, 2.126, 11.468], [-9.198, 1.046, 12.399], [-4.84, 1.047, 12.402], [-0.491, 1.038, 12.416], [-13.537, 1.037, 12.42], [-10.37, 4.227, 12.402], [-6.015, 4.228, 12.4], [-1.675, 4.219, 12.418], [-14.722, 4.219, 12.418], [-8.941, 5.507, 13.598], [-4.595, 5.495, 13.6], [-0.252, 5.485, 13.616], [-13.299, 5.489, 13.616], [-10.618, 2.313, 13.599], [-6.269, 2.326, 13.6], [-1.915, 2.307, 13.614], [-14.961, 2.303, 13.617], [-12.676, 3.282, 13.682], [-8.32, 3.3, 13.67], [-3.972, 3.288, 13.697], [-17.019, 3.275, 13.697], [-11.24, 0.106, 13.699], [-6.89, 0.117, 13.669], [-2.535, 0.098, 13.683], [-15.579, 0.091, 13.699], [-10.331, 4.208, 14.95], [-5.988, 4.232, 14.974], [-1.633, 4.182, 15.011], [-14.681, 4.172, 14.997], [-9.222, 1.051, 14.971], [-4.878, 1.022, 14.952], [-0.528, 0.992, 14.993], [-13.577, 0.999, 15.014], [-11.432, 2.152, 15.849], [-7.029, 2.123, 15.82], [-2.669, 2.071, 15.851], [-15.742, 2.084, 15.86], [-12.542, 5.249, 15.857], [-8.176, 5.305, 15.817], [-3.784, 5.324, 15.848], [-16.856, 5.268, 15.863], [-12.735, 0.789, 17.108], [-8.398, 0.833, 17.069], [-4.12, 0.841, 17.024], [-17.1, 0.785, 17.088], [-11.078, 4.03, 17.027], [-6.81, 4.017, 17.081], [-2.475, 3.971, 17.106], [-15.502, 3.967, 17.094], [-9.058, 3.037, 17.219], [-4.705, 3.099, 17.134], [-0.386, 2.996, 17.29], [-13.474, 2.991, 17.349], [-10.505, 6.29, 17.126], [-6.145, 6.222, 17.23], [-1.745, 6.185, 17.324], [-14.826, 6.176, 17.301], [-12.379, 5.233, 18.41], [-8.286, 5.327, 18.329], [-3.83, 5.434, 18.421], [-16.9, 5.247, 18.453], [-11.363, 2.26, 18.424], [-6.94, 2.147, 18.342], [-2.825, 2.051, 18.406], [-15.718, 2.065, 18.447], [-6.56, 8.959, 20.812], [-5.292, 5.549, 20.676], [-9.896, 8.739, 20.683], [-8.603, 5.763, 20.804], [-13.372, 9.171, 20.296], [-12.138, 5.986, 20.825], [-17.046, 9.361, 20.506], [-15.522, 6.168, 20.506], [-20.393, 9.158, 20.821], [-19.204, 5.972, 20.302], [-6.905, 3.878, 23.562], [-4.636, 7.154, 23.52], [-10.528, 3.967, 23.529], [-8.263, 7.044, 23.546], [-14.015, 4.162, 23.539], [-11.81, 7.34, 23.516], [-17.278, 4.194, 23.267], [-15.249, 7.367, 23.266], [-20.733, 4.176, 23.511], [-18.504, 7.351, 23.539], [-6.676, 6.165, 26.737], [-4.937, 2.983, 26.737], [-10.153, 6.165, 26.737], [-8.414, 2.983, 26.737], [-13.631, 6.165, 26.737], [-11.892, 2.983, 26.737], [-17.108, 6.165, 26.737], [-15.369, 2.983, 26.737], [-20.586, 6.165, 26.737], [-18.847, 2.983, 26.737], [-6.676, 8.287, 29.757], [-4.937, 5.105, 29.757], [-10.153, 8.287, 29.757], [-8.414, 5.105, 29.757], [-13.631, 8.287, 29.757], [-11.892, 5.105, 29.757], [-17.108, 8.287, 29.757], [-15.369, 5.105, 29.757], [-20.586, 8.287, 29.757], [-18.847, 5.105, 29.757]]}, "structure_relaxed_by_DFT": {"cell_angstrom": [[0.0, 6.364, 0.0], [-17.387, 0.0, 0.0], [0.0, 0.0, 35.257]], "elements": ["F", "F", "F", "F", "F", "F", "F", "F", "Y", "Y", "Y", "Y", "Y", "Y", "Y", "Y", "F", "F", "F", "F", "F", "F", "F", "F", "F", "F", "F", "F", "F", "F", "F", "F", "F", "F", "F", "F", "F", "F", "F", "F", "Y", "Y", "Y", "Y", "Y", "Y", "Y", "Y", "F", "F", "F", "F", "F", "F", "F", "F", "F", "F", "F", "F", "F", "F", "F", "F", "F", "F", "F", "F", "F", "F", "F", "F", "Y", "Y", "Y", "Y", "Y", "Y", "Y", "Y", "F", "F", "F", "F", "F", "F", "F", "F", "F", "F", "F", "F", "F", "F", "F", "F", "F", "F", "F", "F", "F", "F", "F", "F", "Y", "Y", "Y", "Y", "Y", "Y", "Y", "Y", "F", "F", "F", "F", "F", "F", "F", "F", "F", "F", "F", "F", "F", "F", "F", "F", "La", "La", "La", "La", "La", "La", "La", "La", "La", "La", "La", "La", "La", "La", "La", "La", "La", "La", "La", "La", "La", "La", "La", "La", "La", "La", "La", "La", "La", "La", "La", "La", "La", "La", "La", "La", "La", "La", "La", "La"], "positions_angstrom": [[-9.301, 1.011, 5.5], [-4.954, 1.011, 5.5], [-0.607, 1.011, 5.5], [-13.648, 1.011, 5.5], [-10.264, 4.194, 5.5], [-5.917, 4.194, 5.5], [-1.57, 4.194, 5.5], [-14.611, 4.194, 5.5], [-9.044, 5.563, 6.757], [-4.697, 5.563, 6.757], [-0.35, 5.563, 6.757], [-13.39, 5.563, 6.757], [-10.521, 2.38, 6.757], [-6.174, 2.38, 6.757], [-1.827, 2.38, 6.757], [-14.868, 2.38, 6.757], [-12.589, 3.318, 6.714], [-8.242, 3.318, 6.714], [-3.895, 3.318, 6.714], [-16.935, 3.318, 6.714], [-11.323, 0.136, 6.714], [-6.976, 0.136, 6.714], [-2.629, 0.136, 6.714], [-15.67, 0.136, 6.714], [-10.311, 4.236, 8.074], [-5.964, 4.236, 8.074], [-1.617, 4.236, 8.074], [-14.658, 4.236, 8.074], [-9.253, 1.054, 8.074], [-4.906, 1.054, 8.074], [-0.559, 1.054, 8.074], [-13.6, 1.054, 8.074], [-11.397, 2.139, 8.891], [-7.05, 2.139, 8.891], [-2.703, 2.139, 8.891], [-15.744, 2.139, 8.891], [-12.514, 5.321, 8.892], [-8.167, 5.321, 8.892], [-3.82, 5.321, 8.892], [-16.86, 5.321, 8.892], [-12.759, 0.831, 10.19], [-8.412, 0.831, 10.19], [-4.065, 0.831, 10.19], [-17.106, 0.831, 10.19], [-11.15, 4.013, 10.19], [-6.803, 4.013, 10.19], [-2.457, 4.013, 10.19], [-15.497, 4.013, 10.19], [-9.072, 3.042, 10.198], [-4.725, 3.042, 10.198], [-0.378, 3.042, 10.198], [-13.418, 3.042, 10.198], [-10.491, 6.225, 10.198], [-6.144, 6.225, 10.198], [-1.797, 6.225, 10.198], [-14.838, 6.225, 10.198], [-12.527, 5.308, 11.468], [-8.18, 5.308, 11.468], [-3.833, 5.308, 11.468], [-16.874, 5.308, 11.468], [-11.381, 2.126, 11.468], [-7.034, 2.126, 11.468], [-2.687, 2.126, 11.468], [-15.728, 2.126, 11.468], [-9.218, 1.06, 12.323], [-4.851, 1.058, 12.325], [-0.5, 1.047, 12.354], [-13.556, 1.037, 12.356], [-10.366, 4.239, 12.329], [-5.998, 4.245, 12.318], [-1.655, 4.222, 12.35], [-14.712, 4.226, 12.359], [-8.968, 5.54, 13.585], [-4.612, 5.532, 13.601], [-0.275, 5.504, 13.622], [-13.317, 5.505, 13.634], [-10.604, 2.345, 13.606], [-6.247, 2.362, 13.582], [-1.898, 2.329, 13.628], [-14.939, 2.319, 13.628], [-12.675, 3.296, 13.602], [-8.321, 3.326, 13.579], [-3.956, 3.321, 13.618], [-17.009, 3.29, 13.638], [-11.26, 0.134, 13.625], [-6.897, 0.147, 13.582], [-2.539, 0.121, 13.594], [-15.588, 0.105, 13.637], [-10.341, 4.235, 14.866], [-5.984, 4.256, 14.87], [-1.641, 4.201, 14.935], [-14.674, 4.171, 14.94], [-9.238, 1.068, 14.882], [-4.871, 1.063, 14.86], [-0.537, 0.995, 14.928], [-13.571, 1.008, 14.944], [-11.447, 2.194, 15.771], [-7.038, 2.119, 15.669], [-2.68, 2.061, 15.773], [-15.748, 2.063, 15.782], [-12.525, 5.23, 15.786], [-8.186, 5.294, 15.678], [-3.768, 5.38, 15.749], [-16.85, 5.26, 15.777], [-12.707, 0.775, 17.085], [-8.375, 0.808, 17.008], [-4.182, 0.864, 16.992], [-17.099, 0.754, 17.055], [-11.016, 4.039, 17.006], [-6.824, 3.991, 17.0], [-2.507, 3.977, 17.079], [-15.53, 3.929, 17.068], [-9.026, 2.994, 17.029], [-4.705, 3.133, 16.945], [-0.404, 2.979, 17.143], [-13.524, 2.928, 17.287], [-10.503, 6.308, 16.979], [-6.178, 6.179, 17.005], [-1.716, 6.14, 17.258], [-14.8, 6.142, 17.17], [-12.348, 5.216, 18.332], [-8.356, 5.245, 18.131], [-3.887, 5.447, 18.298], [-16.862, 5.24, 18.377], [-11.351, 2.27, 18.338], [-6.817, 2.054, 18.115], [-2.868, 2.067, 18.307], [-15.757, 2.019, 18.385], [-6.778, 8.737, 20.592], [-5.026, 5.403, 20.633], [-10.085, 8.634, 20.688], [-8.365, 5.557, 20.609], [-13.541, 9.078, 20.257], [-11.965, 5.883, 20.75], [-17.08, 9.096, 20.532], [-15.422, 5.938, 20.463], [-20.532, 9.029, 20.737], [-18.944, 5.829, 20.386], [-6.631, 4.234, 23.658], [-4.883, 7.417, 23.629], [-10.212, 4.214, 23.642], [-8.452, 7.433, 23.683], [-13.77, 4.315, 23.583], [-12.003, 7.463, 23.651], [-17.126, 4.298, 23.448], [-15.328, 7.503, 23.44], [-20.493, 4.279, 23.67], [-18.76, 7.469, 23.627], [-6.681, 6.363, 26.665], [-4.942, 3.181, 26.665], [-10.158, 6.363, 26.665], [-8.42, 3.181, 26.665], [-13.636, 6.363, 26.665], [-11.897, 3.181, 26.665], [-17.113, 6.363, 26.665], [-15.375, 3.181, 26.665], [-20.591, 6.363, 26.665], [-18.852, 3.181, 26.665], [-6.681, 8.484, 29.685], [-4.942, 5.302, 29.685], [-10.158, 8.484, 29.685], [-8.42, 5.302, 29.685], [-13.636, 8.484, 29.685], [-11.897, 5.302, 29.685], [-17.113, 8.484, 29.685], [-15.375, 5.302, 29.685], [-20.591, 8.484, 29.685], [-18.852, 5.302, 29.685]]}, "run_times": ["search of a film's placings with PET-MAD (168 atoms): 273 s on 16 vCPUs (AMD EPYC).", "r²SCAN+rVV10 relaxation of a slab, 5 runs (40 to 168 atoms): 67 to 2,019 s each on 16 vCPUs (AMD EPYC, Intel Xeon).", "r²SCAN+rVV10 levels of a slab (168 atoms): 208 s on 16 vCPUs (Intel Xeon)."]}